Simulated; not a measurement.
{"formula": "Tl2S", "space_group": "R3", "property": "relaxed structure and ground state", "method": {"name": "r²SCAN+rVV10", "program": "dft", "spin_orbit_shift_from": {"band gap": "r²SCAN+rVV10+SOC", "formation energy": "r²SCAN+rVV10+SOC"}, "in_general": "The crystal is relaxed with density functional theory in a plane-wave PAW code, using r²SCAN+rVV10, with spin. That is r²SCAN, a meta-GGA functional, with the nonlocal rVV10 term for dispersion forces. DFT starts from a learned potential's guess (PET-MAD or PET-OMat) where that lies near the starting structure, and from the starting structure too where the guess goes far. A few collinear magnetic orders are tried wherever a moment survives, and the relaxation keeps the starting symmetry unless such an order lowers it. All this is at 0 K, for perfectly ordered crystals, without zero-point energy, spin–orbit coupling or a Hubbard U.", "caveats": ["The edges weren't searched for, so the gap with spin–orbit coupling may be narrower."]}, "values": {"volume_Å3_per_atom": 28.85, "density_g_per_cm3": 8.46, "formation_energy_eV_per_atom": -0.419, "cohesive_energy_eV_per_atom": 3.01, "band_gap_eV": 1.16, "least_direct_gap_eV": 1.29, "formation_energy_with_spin_orbit_eV_per_atom": -0.349, "band_gap_with_spin_orbit_eV": 1.04, "magnetic_order": "none"}, "structure": {"cell": {"a": 12.185, "c": 18.175}, "sites": [["Tl", "9b", 0.0758, 0.8754, 0], ["Tl", "9b", 0.0918, 0.5611, 0.9788], ["Tl", "9b", 0.0926, 0.5666, 0.3093], ["Tl", "9b", 0.197, 0.4231, 0.8488], ["Tl", "9b", 0.202, 0.0775, 0.8268], ["Tl", "9b", 0.2041, 0.0809, 0.4933], ["S", "3a", 0, 0, 0.1147], ["S", "3a", 0, 0, 0.3818], ["S", "3a", 0, 0, 0.7142], ["S", "9b", 0.0021, 0.6601, 0.1021], ["S", "9b", 0.0074, 0.3413, 0.7239]], "relaxed_in": "r²SCAN+rVV10", "starting_structure": "a measured one from the Crystallography Open Database", "before_relaxation": {"space_group": "R3", "cell": {"a": 12.15, "c": 18.19}, "sites": [["Tl", "9b", 0.0773, 0.8743, 0], ["Tl", "9b", 0.0935, 0.562, 0.9812], ["Tl", "9b", 0.0948, 0.5679, 0.3122], ["Tl", "9b", 0.1986, 0.426, 0.8494], ["Tl", "9b", 0.2045, 0.0791, 0.8298], ["Tl", "9b", 0.2066, 0.0821, 0.496], ["S", "3a", 0, 0, 0.1146], ["S", "3a", 0, 0, 0.3859], ["S", "3a", 0, 0, 0.7187], ["S", "9b", 0.0025, 0.663, 0.105], ["S", "9b", 0.0099, 0.3425, 0.7248]]}}, "measured": ["Measured at an unlisted temperature: a = 12.150 Å and c = 18.190 Å (Giester et al., Journal of Solid State Chemistry, 2002; COD 9012277). The relaxed volume is 0.5% larger. In the measured cell, the relaxed fractional coordinates put every atom within 0.05 Å of its measured place."], "notes_on_the_results": {"notes": ["Relaxed Tl₂S: space group R3, 27 atoms in the primitive cell, 28.85 Å³ per atom, 8.46 g/cm³", "Neighbours: Tl1 and Tl5 have 3 S at 2.83 to 2.98 Å and 6 Tl at 3.52 to 3.81 Å. Tl2 and Tl4 have 3 S at 2.85 to 3.03 Å and 4 Tl at 3.48 to 3.65 Å. Tl3 has 3 S (1 at 2.86, 1 at 2.88 and 1 at 3.08 Å) and 5 Tl at 3.52 to 3.64 Å. Tl6 has 3 S (1 at 2.84, 1 at 2.92 and 1 at 2.97 Å) and 3 Tl (1 at 3.58 and 2 at 3.64 Å). S1, S2, S3, S4 and S5 have 6 Tl at 2.83 to 3.08 Å [STl₆ octahedron, angles 71 to 110°].", "The strongest bonds, judged by their lengths, form layers, and the shortest contact between those is Tl–Tl at 3.48 Å.", "DFT ends in this structure both from the starting structure and from a learned potential's guess.", "Formation energy: −0.419 eV per atom, from hcp Tl (space group P6_3/mmc) and orthorhombic S₈ (space group Fddd).", "Magnetism: no moments survive from a start with parallel spins.", "Band gap (r²SCAN+rVV10): 1.16 eV, indirect, from Γ to a point near k = (0.15, 0.26, 0.78). The least direct gap is 1.29 eV, at a point near k = (0.12, 0.16, 0.35). Here k is in the reciprocal axes of the conventional cell.", "Band gap in r²SCAN+rVV10, with spin–orbit coupling: 1.04 eV, against 1.16 eV without it. The edges weren't searched for, so the gap with it may be narrower. With it the least direct gap is 1.13 eV.", "In r²SCAN+rVV10 the coupling raises the formation energy by 0.070 eV per atom, to −0.349."]}, "run_times": {"this_calculation": ["The learned potential PET-MAD, first guess at the structure, which DFT may not use (27 atoms): 13 s on 4 vCPUs (AMD EPYC).", "r²SCAN+rVV10 single point, 3 runs (27 atoms, 3×3×3 k-mesh): from 9 s to 12 s (spin-polarised) on 16 vCPUs (AMD EPYC), summing to 33 s.", "r²SCAN+rVV10 relaxation, 3 runs (27 atoms): from 13 s (3×3×3 k-mesh, 4 steps) to 30 s (3×3×3 k-mesh, 8 steps) on 16 vCPUs (AMD EPYC), summing to 60 s.", "r²SCAN+rVV10 single point with band energies, 4 runs (27 atoms, 3×3×3 k-mesh): from 14 s (bands at 19 k-points) to 38 s (bands at 57 k-points) on 16 vCPUs (AMD EPYC), summing to 1.7 min.", "r²SCAN+rVV10+SOC single point with band energies (27 atoms, 3×3×3 k-mesh, bands at 10 k-points): 38 s on 16 vCPUs (AMD EPYC).", "Together these used 64 vCPU-minutes."]}}